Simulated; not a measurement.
{"kind": "the pinning of a ferroelectric domain wall by a point defect", "material": "HfO₂", "phase": "the polar orthorhombic phase (Pca2₁), with its long axis a, its polar and spacer layers of oxygen stacked along b, and its polar axis c. Its non-polar parent is taken as the cubic fluorite", "condition": "on its own relaxed lattice", "wall": "180° wall on (010), with the tetragonal pattern reversed and the polar layers in register, which is locally Pbca", "domains": "B is A under the operation (a,b,−c) about a cation's site of the cubic fluorite. The tetragonal pattern is the oxygen columns' alternating shift along a.", "route": "As the wall moves, the threefold oxygens pass through the cations' plane, into the next tetrahedron along c. A layer that is half switched shears towards the monoclinic phase, and isn't counted as a form of this wall.", "defect": "Sr in place of Hf, with a charge of −2", "site": "at (0, 0, 0) of the non-polar parent's cell", "method": "Plane-wave PAW DFT at 0 K, with no applied field and no zero-point energy, in our DFT code, whose builds are named with the runs below. The main method is r²SCAN+rVV10, on whose forces the structures were relaxed. The periodic cell has 336 sites and two walls, and is 35 Å long. Its vectors are held at the clean cell's, midway through a step. The defect repeats every 10.5 Å along the wall, one to 106 Å², and every energy is for that area. A uniform background balances its charge, with no correction. Its images make a charged sheet, whose field can attract a wall that is more polarisable than a domain. One wall was put at 4 places, 5.0 Å apart. At each, the defect began on its own site, wherever the switching had carried that, and its diffusion wasn't searched. Deep in a domain the defect lies 11.3 Å or more from either wall. Each time DFT relaxed it, the learned potential PET-MAD then relaxed 11 shaken copies, and DFT tried the lowest other forms that it found, and those from the wall's other places, if any. PET-MAD also relaxed up to 10 starts each time with one nearby oxygen moved by about 1 Å. DFT tried up to three low forms from those, and any like forms from the other places, short of a hop, which lowered none of the structures. A wall's stated distance leaves out any slide or lean of under a fifth of a step. At its lowest place, the host's moves and any empty site count from a clean cell whose wall lies only about there, which can shift them by 0.1 Å or more. A climbing elastic band joins each place to the next. It began on the clean wall's path, and on another too where PET-MAD found a lower one from other orders of the moving rows. The values in r²SCAN, PBEsol and LDA are single points on the main method's structures, stretched to each one's own lattice, which tend to agree better than separate relaxations would. Our DFT code's energies are on a shifted 2×2×1 k-mesh, at a cutoff of 540 eV. Its search for lower electronic states was on for each of those points, which were closed shells, without spin.", "numerical_checks": "For 55 cases in AlN, GaN and ZnO, a cell of 1.5 or 2 times the area, with longer columns, changed 54 bindings by 0.012 eV on average (7% of their mean size, and 0.15 eV at most, though some under 0.04 eV rose by half or more), and one by 0.22 eV, or 46% (GaN's N vacancy with a charge of +3, which took another form in the wider cell). But the barrier through the defect, less the clean wall's, fell in 46 of the 47 that have one, on average by about 100% of its mean size, and in nine enough to change its sign. For three defects in PbTiO₃, at 2.25 times the area, those two changes were 27% and 87%. For six at HfO₂'s Pbca wall, at twice the area, they were 7% and 104%, and for a charged vacancy the second changed sign. At another of HfO₂'s (010) walls three bindings fell by 8 to 38%, most for a charged vacancy that had held the wall partway through a step. So barriers, and such bindings, hold only for the cell that is named. Other walls of fluorites, and the niobates, hadn't been compared so. In 16 cases VASP's bindings on the same structures differed by 4% on average. Three times as many shaken copies changed none of 15 defects in AlN, HfO₂ and PbTiO₃ by over 1 meV, but shakes can miss a lower form altogether. Only fluorites can have had such starts, and the method says if they did. ", "series": ["The 180° wall on (010), with the tetragonal pattern reversed and the polar layers in register, which is locally Pbca, moving so that the threefold oxygens pass through the cations' plane, into the next tetrahedron along c, in HfO₂, on its own relaxed lattice, with a defect at (0, 0, 0) of the non-polar parent's cell, in a supercell of 336 sites, changing the defect", "The 180° wall on (010), with the tetragonal pattern reversed and the polar layers in register, which is locally Pbca, moving so that the threefold oxygens pass through the cations' plane, into the next tetrahedron along c, in HfO₂, with Sr in place of Hf, with a charge of −2, at (0, 0, 0) of the non-polar parent's cell, changing the cell's width", "The 180° wall on (010), with the tetragonal pattern reversed and the polar layers in register, which is locally Pbca, moving so that the threefold oxygens pass through the cations' plane, into the next tetrahedron along c, with Sr in place of a cation, with a charge of −2, at (0, 0, 0) of the non-polar parent's cell, in a supercell of 336 sites, changing the crystal"], "lab_check": "No measured wall energy, barrier or binding energy was found for HfO₂ or ZrO₂, so these values are unchecked. Of the first twelve 180° walls calculated in Hf₀.₅Zr₀.₅O₂, the main method's lowest is the one that is locally Pbca, which is the one that has been imaged (PMC8814215). That is a weak test, since earlier calculations agree. A preprint's line scans find more La at two of HfO₂'s walls than in the domains (arXiv:2603.15041), and our mark, set beforehand, was that La paired with a vacancy binds by over 0.05 eV at more than half of the walls. It does so at four of the six that were calculated, one of them by only 0.07 eV, and the other two give no binding, since the vacancy hops. That too is weak, as it tests only a sign, and our rule for telling a hop was settled after those runs.", "doubts": ["Some of these results are doubtful; see the notes after them."], "frame": "The wall lies in the xy plane, with the domain A above it and B below, and a step moves it upwards, so that B grows. From the non-polar parent, A's cations are shifted against its anions towards +x, and B's towards −x, and at a 90° wall both towards +z as well. A row is a line of atoms along x.", "meanings": "The binding energy is how far the lowest of the wall's places lies below the defect deep in the domain that it prefers. It's about zero or negative for a defect that repels the wall. The highest climb is the largest rise from any place to a later one as the wall passes, where steps beyond those calculated are taken to have the clean barrier.", "binding_energy_eV": {"r²SCAN+rVV10": 0.109, "r²SCAN": 0.11, "PBEsol": 0.1, "LDA": 0.096}, "energy_deep_in_B_less_that_deep_in_A_eV": {"r²SCAN+rVV10": 0.0, "r²SCAN": -0.001, "PBEsol": -0.001, "LDA": 0.0}, "clean_wall's_barrier_eV": {"r²SCAN+rVV10": 1.57, "r²SCAN": 1.609, "PBEsol": 1.488, "LDA": 1.542}, "barrier_of_the_step_through_the_defect_upwards_and_downwards_eV": {"r²SCAN+rVV10": [1.673, 1.562], "r²SCAN": [1.73, 1.636], "PBEsol": [1.6, 1.498], "LDA": [1.631, 1.517]}, "highest_climb_to_pass_the_defect_upwards_and_downwards_eV": {"r²SCAN+rVV10": [1.814, 1.705], "r²SCAN": [1.841, 1.73], "PBEsol": [1.712, 1.613], "LDA": [1.774, 1.678]}, "agreement": "The methods agree on the sign of the defect's binding energy to the wall, and span 13% of the largest value. The methods agree on the sign of the barrier of the step through the defect, as the mean of its two directions, less the clean wall's, and span 57% of the largest value. The methods agree on the sign of the highest climb to pass the defect, in the harder direction, less the clean wall's barrier, and span 8% of the largest value.", "as_the_wall_passes": {"states": ["defect deep in A", "wall 8.8 Å below the defect", "top of band 1", "wall 3.8 Å below the defect", "top of band 2", "wall 1.2 Å above the defect", "top of band 3", "wall 6.3 Å above the defect", "defect deep in B"], "energies_eV": {"r²SCAN+rVV10": [0.0, -0.011, 1.491, -0.109, 1.564, 0.002, 1.705, 0.005, 0.0], "r²SCAN": [0.0, -0.011, 1.532, -0.112, 1.619, -0.018, 1.729, 0.004, -0.001], "PBEsol": [0.0, -0.009, 1.423, -0.101, 1.499, 0.001, 1.612, 0.004, -0.001], "LDA": [0.0, -0.008, 1.476, -0.096, 1.535, 0.018, 1.678, 0.005, 0.0]}}, "in_r²SCAN+rVV10": {"clean_wall_energy_mJ_per_m2": -39, "single_domain": {"lattice_Å": {"a": 5.231, "b": 5.018, "c": 5.043}, "change_of_polarisation_as_the_wall_passes_by_Berry_phases_µC_per_cm2": 136.1}, "deep_in_A": {"Sr in place of Hf": {"distances_to_the_nearest_counter_ions_Å": [2.25, 2.31, 2.38, 2.42, 2.43, 2.45, 2.45, 3.12], "Bader_charge": 1.58}, "furthest_move_of_a_host_atom": "O, by 0.32 Å"}, "deep_in_B": {"Sr in place of Hf": {"distances_to_the_nearest_counter_ions_Å": [2.25, 2.31, 2.38, 2.42, 2.43, 2.45, 2.45, 3.12], "Bader_charge": 1.58}, "furthest_move_of_a_host_atom": "O, by 0.32 Å"}, "at_the_lowest_of_the_wall's_places": {"Sr in place of Hf": {"distances_to_the_nearest_counter_ions_Å": [2.26, 2.31, 2.37, 2.42, 2.45, 2.45, 2.46, 3.15], "Bader_charge": 1.58}, "furthest_move_of_a_host_atom": "O, by 0.35 Å"}}, "from_the_last_filled_level_to_the_first_empty_one_on_the_k-mesh_deep_in_A_deep_in_B_and_at_the_lowest_place_eV": {"about": "The charged sheet bends the bands across this cell, which can narrow these by 1 eV or more, and in a squat cell its images can widen them. So they're neither the crystal's gap nor a lone defect's level.", "r²SCAN+rVV10": [4.43, 4.45, 4.46], "with_the_walls_and_no_defect": {"r²SCAN+rVV10": 4.97}}, "structure_in_r²SCAN+rVV10": {"about": "The atoms within 3.9 Å of the defect at the lowest of the wall's places, in Å from it.", "atoms": ["Sr 0.000 0.000 0.000", "O 0.721 -0.756 -2.005", "O -1.350 -1.469 1.169", "O 0.786 2.022 -0.960", "O 1.366 -1.601 1.199", "O -2.196 0.623 -0.890", "O -1.346 1.350 1.543", "O 1.366 1.279 1.595", "O -1.807 -2.000 -1.632", "O 3.194 0.572 -0.900", "Hf 2.522 2.356 0.080", "Hf -2.541 2.350 0.098", "Hf 2.516 -0.252 2.391", "O 0.657 -3.309 -0.871", "Hf -2.514 -0.257 2.401", "Hf -0.003 -2.555 2.422", "O 0.686 -0.763 3.417", "Hf 0.017 2.681 2.378", "Hf -2.523 -0.277 -2.607", "Hf 0.051 -2.520 -2.656", "Hf 2.562 -0.279 -2.638", "Hf 0.045 2.719 -2.620", "Hf -2.496 -2.874 0.102", "Hf 2.542 -2.884 0.087"]}, "notes_on_the_results": {"doubts": ["HSE06 gives no values. It crashed, or ran out of time or memory."]}, "run_times": ["r²SCAN+rVV10 relaxation of the unit cell in our DFT code, with starts or steps proposed by the learned potential PET-MAD, and its Berry phases (12 atoms): 73 s on 8 vCPUs (AMD EPYC).", "r²SCAN+rVV10 relaxations and elastic bands of a clean wall in our DFT code, with starts or steps proposed by the learned potential PET-MAD (84 atoms): 2,595 s on 8 vCPUs (AMD EPYC).", "r²SCAN+rVV10 single points in our DFT code, with a search for lower electronic states (84 atoms): 558 s on 8 vCPUs (AMD EPYC).", "r²SCAN+rVV10 relaxations and elastic bands of the clean wall in the defect's cell, in our DFT code, with starts or steps proposed by the learned potential PET-MAD (336 atoms): 10,434 s on 32 vCPUs (AMD EPYC).", "r²SCAN+rVV10 relaxations of the defect with the wall at one place, in our DFT code, with starts or steps proposed by the learned potential PET-MAD, 6 runs (336 atoms): 526 to 1,925 s each on 32 vCPUs (AMD EPYC, AMD EPYC 9755, Intel Xeon).", "r²SCAN+rVV10 relaxations in our DFT code, where the defect's forms at the wall's places differed, from each other's: 19 s on 32 vCPUs (Intel Xeon).", "a search by the learned potential PET-MAD for forms of the defect with one anion moved far, and r²SCAN+rVV10 relaxations in our DFT code of any low ones, 6 runs: 208 to 259 s each on 32 vCPUs (Intel Xeon).", "r²SCAN+rVV10 elastic bands of one step of the wall, in our DFT code, with starts or steps proposed by the learned potential PET-MAD, 3 runs (336 atoms): 4,354 to 9,130 s each on 32 vCPUs (AMD EPYC, Intel Xeon).", "r²SCAN+rVV10 single points in our DFT code, with a search for lower electronic states, 2 runs (336 atoms): 2,809 to 15,687 s each on 32 vCPUs (AMD EPYC, Intel Xeon).", "r²SCAN relaxation of the unit cell in our DFT code, with starts or steps proposed by the learned potential PET-MAD, and its Berry phases (12 atoms): 61 s on 8 vCPUs (AMD EPYC).", "r²SCAN single points in our DFT code, with a search for lower electronic states, 2 runs (336 atoms): 3,114 to 5,774 s each on 32 vCPUs (AMD EPYC, Intel Xeon).", "PBEsol relaxation of the unit cell in our DFT code, with starts or steps proposed by the learned potential PET-MAD, and its Berry phases (12 atoms): 63 s on 8 vCPUs (AMD EPYC).", "PBEsol single points in our DFT code, with a search for lower electronic states, 2 runs (336 atoms): 504 to 3,155 s each on 32 vCPUs (AMD EPYC, Intel Xeon).", "LDA relaxation of the unit cell in our DFT code, with starts or steps proposed by the learned potential PET-MAD, and its Berry phases (12 atoms): 55 s on 8 vCPUs (AMD EPYC).", "LDA single points in our DFT code, with a search for lower electronic states, 2 runs (336 atoms): 631 to 1,628 s each on 32 vCPUs (AMD EPYC, Intel Xeon).", "HSE06 relaxation of the unit cell in our DFT code, with starts or steps proposed by the learned potential PET-MAD (12 atoms): 63 s on 8 vCPUs (AMD EPYC).", "HSE06 single points in our DFT code, with a search for lower electronic states (336 atoms): 404 s on one H200."]}